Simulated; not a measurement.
{"series": "Loss of X from Al(OH)X2 as a radical, in the gas", "what_changes": "the ligand X", "about": "These values are gathered from the members' own records, and the series may have further members that aren't given here. A pair of members is compared in the methods that have both. The methods disagree on it if two put it in opposite orders, each by more than any stated margin, and it's otherwise too close to tell if one is within that margin. Signs are counted likewise. A percentage is null where the mean size is within the margin. Agreement between methods doesn't show that they're right.", "quantities": [{"quantity": "the reaction's enthalpy at 298 K, in kJ/mol", "methods_and_checks": ["Single points, in Gaussian bases, on PBE0-D3(BJ) structures, with shared vibrational and spin–orbit terms. CCSD(T) is in a triple-zeta basis, with MP2's correction to quadruple zeta. A member may never have been made. The check that follows covers only the members that are marked as within it. On 36 measured main-group bond enthalpies (nearly all to H, halogens or alkyls, and none of them to Ga or In), ωB97M-V is off by a mean of 10 kJ/mol (3.1%), and passes the marks that were set beforehand."], "members": [{"member": "AlH2(OH) (X = H)", "ωB97M-V": 359.0, "PBE0-D3(BJ)": 332.4, "r²SCAN-D4": 335.5, "ωB97M(2)": 354.8, "CCSD(T)": 355.2}, {"member": "AlMe2(OH) (X = Me)", "ωB97M-V": 354.5, "PBE0-D3(BJ)": 330.7, "r²SCAN-D4": 317.7, "ωB97M(2)": 349.4, "CCSD(T)": 343.5}, {"member": "AlCl2(OH) (X = Cl)", "ωB97M-V": 495.7, "PBE0-D3(BJ)": 475.6, "r²SCAN-D4": 480.0, "ωB97M(2)": 485.8, "CCSD(T)": 486.1}, {"member": "Al(NMe2)2(OH) (X = NMe2, dimethylamido)", "ωB97M-V": 386.5, "PBE0-D3(BJ)": 355.5, "r²SCAN-D4": 345.2, "ωB97M(2)": 380.5, "CCSD(T)": 381.9}], "agreement": {"margin": 4.0, "all methods": {"on_each_member's_sign": {"agree": 4, "disagree": 0}, "on_each_pair's_order": {"agree": 5, "disagree": 0, "too_close_to_tell": 1}}, "PBE0-D3(BJ) against ωB97M-V": {"on_each_member's_sign": {"agree": 4, "disagree": 0}, "on_each_pair's_order": {"agree": 5, "disagree": 0, "too_close_to_tell": 1}, "mean_difference": -25.4, "mean_absolute_difference_as_percent_of_the_mean_size": 6.4, "mean_absolute_difference_in_changes_between_members_as_percent_of_their_mean_size": 7.9}, "r²SCAN-D4 against ωB97M-V": {"on_each_member's_sign": {"agree": 4, "disagree": 0}, "on_each_pair's_order": {"agree": 6, "disagree": 0}, "mean_difference": -29.3, "mean_absolute_difference_as_percent_of_the_mean_size": 7.4, "mean_absolute_difference_in_changes_between_members_as_percent_of_their_mean_size": 20.0}, "ωB97M(2) against ωB97M-V": {"on_each_member's_sign": {"agree": 4, "disagree": 0}, "on_each_pair's_order": {"agree": 6, "disagree": 0}, "mean_difference": -6.3, "mean_absolute_difference_as_percent_of_the_mean_size": 1.6, "mean_absolute_difference_in_changes_between_members_as_percent_of_their_mean_size": 4.0}, "CCSD(T) against ωB97M-V": {"on_each_member's_sign": {"agree": 4, "disagree": 0}, "on_each_pair's_order": {"agree": 6, "disagree": 0}, "mean_difference": -7.25, "mean_absolute_difference_as_percent_of_the_mean_size": 1.8, "mean_absolute_difference_in_changes_between_members_as_percent_of_their_mean_size": 5.9}}}, {"quantity": "the length of the bond that breaks, in Å", "methods_and_checks": ["Relaxed in PBE0-D3(BJ), in the DFT code. On 33 measured gas-phase bond lengths, PBE0-D3(BJ) is off by a mean of 0.009 Å (0.5%), and passes the marks that were set beforehand."], "members": [{"member": "AlH2(OH) (X = H)", "PBE0-D3(BJ)": 1.583}, {"member": "AlMe2(OH) (X = Me)", "PBE0-D3(BJ)": 1.953}, {"member": "AlCl2(OH) (X = Cl)", "PBE0-D3(BJ)": 2.078}, {"member": "Al(NMe2)2(OH) (X = NMe2, dimethylamido)", "PBE0-D3(BJ)": 1.774}]}]}